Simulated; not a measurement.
{"material": "amorphous SiO₂/largely crystalline HfO₂ with an oxide layer of 75% V and 25% Sc", "family": "dipole layers between amorphous silica and largely crystalline hafnia", "design": {"dopant": "V", "codopant": "Sc", "share": 25}, "added_cations_1e14_per_cm2": {"Sc": 1.81, "V": 5.44}, "method": "Learned potentials made this structure. NEP89 quenched the two films, and PET-MAD relaxed them, and then, with every mass set to 25 u, melted the middle of the stack at 5000 K, held it at 3200 K for 4.5 ps, cooled it to 1400 K in 9 ps and then to 100 K, and relaxed it. r²SCAN at 500 eV (PAW, Γ point, dipole correction) then relaxed it for up to 12 steps, towards 0.12 eV/Å. Atoms tagged 0 stayed where the potentials put them, and those tagged 2 moved as one body. The undoped stacks' and crystalline oxides' values were calculated beforehand in the DFT code, with the same PAW files. A threshold shift is the vacuum step of a blank, which is the same stack with a layer of HfO₂, less this stack's.", "check_against_measurements": "This method missed its check: for six elements, differences between mean shifts were 0.32 V off, where 0.25 was allowed and predicting no change gives 0.44. That supports a large change's direction, and not its size. The other quantities are unchecked. Measured with Sc alone, in other stacks: −0.05 V for a whole film of its oxide, with fixed charge taken out (Adachi et al., ECS Transactions 11(4), 157, 2007). No measured shift was compared for V.", "limits": "There is no silicon channel, gate metal or fixed charge, and the layer was put at the interface by hand. The potentials have no explicit long-range electrostatics. PET-MAD's energies favour large dipoles more than r²SCAN's do, so it probably exaggerates differences between layers. The slab's free faces can set its gap. The melt's height is fixed by an assumed volume for each oxide, which the added thickness mostly repeats.", "note": "This is one small glass. Its step scatters from glass to glass by 0.6 to 1.2 V, depending on the layer, so only the mean of many is a prediction. A state's shares are as the DFT code divides it among the atoms, and another division would give other shares.", "zero_of_the_shifts": "The blank only adds HfO₂ to HfO₂, which should shift nothing, yet its vacuum step lies 0.26 ± 0.05 V from that of the stack with no layer, for an unknown cause. So the zero of these shifts is unsure by about that much, and those from the blank were mostly more negative than the measured ones. This layer's mean shift is negative from the blank and positive from the stack with no layer, so the calculation doesn't show which way it moves a threshold.", "threshold_shift_of_all_cells_V": {"mean": -0.127, "standard_error": 0.072, "cells": 121, "mean_from_the_stack_with_no_layer": 0.141}, "r2SCAN": {"vacuum_step_hafnia_less_silica_eV": -2.24, "slab_gap_eV": 1.926, "highest_filled_state_shares": {"O": 0.95, "Si": 0.03, "Hf": 0.0, "V": 0.0, "Sc": 0.01}, "lowest_empty_state_shares": {"O": 0.25, "Si": 0.0, "Hf": 0.02, "V": 0.72, "Sc": 0.0}, "threshold_shift_V": 0.596, "largest_force_left_eV_per_angstrom": 0.105, "dopants": {"Sc": {"effective_coordination_number": 3.69, "oxygen_bond_angstrom": 2.001, "share_of_its_oxygens_on_Si": 0.62, "share_of_its_oxygens_on_Hf": 0.25}, "V": {"effective_coordination_number": 3.87, "oxygen_bond_angstrom": 1.717, "share_of_its_oxygens_on_Si": 0.16, "share_of_its_oxygens_on_Hf": 0.76}}, "Si_O_Si_bridges": 41, "oxygens_on_one_Si": 14, "O_O_bonds": 0}, "structure_from_the_learned_potentials": {"cell_angstrom": [10.5, 10.5, 30.0], "elements": "O Si Si O O Si Si O O Si O O Si O O O O O Si O O O O O O O O O Si O O Si O O O Si Si O O O Si O O O Si O O Si O O Si Si Si O Si O O O O Si O O Si Si Si O Si Si O O O O O O Hf O Hf Hf O O O O Hf Hf O Hf O O O O O O Hf Hf O O Hf Hf O O Hf O O Hf Hf O O O O Hf Hf O O Hf O O Hf O O O O O Hf O O Hf O Hf O Hf O O O O Hf O O O Hf O O O O Hf V O O O O O V O O O O V O V O V Sc O Sc O O O V O O O", "tags": "01110100000101101000111101010101000000001111011110100011100101011101100111221122212122111222121122112212222111121121112212121211122222121122112111111111111111111111111111", "positions_angstrom": [[0.079, 10.281, 7.835], [8.632, 6.642, 12.915], [2.818, 6.506, 11.645], [0.698, 3.511, 9.947], [1.404, 2.57, 7.631], [6.964, 3.013, 9.359], [5.028, 10.358, 7.199], [2.867, 2.865, 5.521], [10.083, 4.404, 7.855], [9.795, 4.608, 6.243], [2.537, 8.238, 8.603], [8.499, 3.219, 9.779], [1.362, 2.436, 6.01], [8.866, 7.284, 11.426], [5.968, 2.201, 16.07], [9.0, 10.304, 5.676], [3.644, 7.923, 11.417], [5.268, 10.115, 8.778], [1.043, 3.939, 8.431], [8.203, 4.44, 5.892], [4.082, 5.433, 12.035], [5.547, 8.019, 13.201], [1.903, 1.236, 12.632], [8.666, 9.334, 9.695], [4.459, 1.349, 6.896], [6.77, 10.371, 14.066], [0.972, 0.906, 5.619], [4.095, 0.91, 11.039], [0.024, 10.211, 6.198], [9.876, 5.691, 13.29], [4.045, 9.175, 6.666], [5.395, 0.339, 10.23], [6.815, 3.069, 7.675], [0.403, 8.743, 5.676], [2.076, 5.134, 8.036], [9.358, 0.05, 8.887], [3.682, 5.298, 8.258], [0.218, 3.483, 5.483], [10.279, 6.094, 5.793], [7.656, 1.917, 5.556], [3.481, 1.094, 12.558], [8.48, 7.844, 13.96], [1.895, 6.496, 12.961], [6.389, 1.599, 9.969], [0.621, 7.326, 6.416], [4.047, 5.408, 9.749], [1.774, 7.379, 20.91], [5.255, 8.089, 11.563], [5.972, 6.818, 10.847], [2.228, 7.192, 6.206], [5.875, 2.838, 17.578], [4.264, 2.882, 6.367], [7.805, 0.562, 6.421], [8.265, 0.832, 7.966], [9.872, 2.646, 10.458], [5.861, 9.536, 11.133], [6.171, 4.169, 10.265], [6.435, 10.212, 6.417], [4.238, 3.925, 7.624], [9.481, 8.73, 10.986], [4.31, 6.599, 7.504], [1.758, 6.453, 10.364], [3.308, 7.849, 7.215], [0.889, 5.603, 13.889], [1.216, 7.629, 9.327], [9.969, 1.105, 9.946], [7.058, 3.302, 6.104], [5.228, 5.356, 10.827], [0.483, 8.62, 10.372], [5.545, 3.432, 5.488], [0.199, 7.421, 8.001], [9.851, 2.732, 12.04], [8.151, 0.868, 17.209], [0.944, 6.29, 15.376], [4.285, 3.819, 22.991], [0.403, 3.822, 24.466], [6.619, 1.769, 20.632], [5.944, 5.759, 20.433], [5.7, 5.574, 22.509], [3.171, 5.568, 22.703], [2.845, 0.317, 24.514], [4.778, 0.345, 20.77], [6.949, 2.068, 24.092], [0.617, 5.723, 20.348], [8.422, 5.569, 22.704], [6.95, 9.067, 24.092], [3.71, 0.634, 17.825], [1.537, 3.829, 20.424], [7.058, 8.791, 18.003], [8.094, 7.317, 24.516], [5.654, 3.822, 24.464], [5.698, 2.072, 22.506], [5.451, 7.701, 17.253], [1.7, 9.066, 24.093], [7.625, 4.129, 15.048], [9.752, 7.247, 20.88], [1.7, 5.568, 24.094], [4.286, 7.319, 22.993], [4.232, 2.227, 13.435], [2.106, 2.054, 15.725], [1.699, 2.068, 24.092], [0.404, 0.321, 24.465], [10.001, 3.15, 16.158], [9.537, 3.819, 22.992], [9.536, 7.32, 22.992], [0.403, 7.323, 24.468], [0.449, 2.072, 22.508], [4.522, 3.998, 20.756], [10.272, 0.29, 20.891], [1.694, 6.239, 17.166], [6.16, 8.993, 20.412], [3.172, 9.068, 22.704], [9.144, 9.246, 16.028], [8.689, 9.793, 14.063], [8.095, 0.317, 24.514], [9.697, 4.927, 18.753], [0.318, 8.857, 20.318], [2.206, 9.511, 19.526], [2.844, 7.315, 24.516], [3.171, 2.07, 22.703], [7.121, 7.304, 20.564], [8.421, 9.069, 22.704], [8.187, 2.33, 15.806], [2.846, 3.818, 24.517], [0.7, 1.9, 18.245], [9.535, 0.319, 22.991], [7.406, 0.03, 20.592], [3.229, 3.687, 19.318], [7.369, 3.592, 17.707], [4.285, 0.319, 22.991], [5.653, 0.323, 24.464], [0.451, 5.573, 22.509], [8.422, 2.07, 22.702], [5.653, 7.322, 24.467], [3.151, 7.599, 19.454], [0.45, 9.072, 22.508], [7.136, 4.036, 20.328], [5.37, 6.229, 18.606], [6.95, 5.568, 24.093], [5.7, 9.072, 22.509], [4.531, 7.297, 20.918], [2.63, 5.627, 19.207], [8.095, 3.818, 24.516], [0.329, 2.142, 20.322], [8.5, 3.826, 19.228], [9.224, 1.275, 14.473], [5.01, 4.642, 14.657], [8.779, 2.165, 19.489], [9.457, 9.73, 12.255], [0.786, 7.215, 18.604], [6.528, 5.348, 14.654], [4.709, 8.942, 18.946], [2.603, 1.691, 19.925], [7.214, 5.792, 13.063], [9.661, 9.455, 18.694], [5.309, 9.461, 14.136], [3.955, 10.216, 13.418], [8.508, 9.703, 17.517], [1.34, 4.063, 13.96], [3.469, 0.275, 19.351], [0.509, 2.317, 13.498], [9.683, 3.864, 20.916], [4.102, 2.907, 15.199], [5.006, 9.062, 15.722], [1.848, 4.19, 17.362], [3.331, 7.346, 17.275], [1.027, 2.761, 16.825], [6.432, 6.572, 15.872], [5.805, 1.899, 18.887], [4.44, 3.598, 17.56]]}, "structure_after_r2SCAN": {"cell_angstrom": [10.5, 10.5, 30.0], "elements": "O Si Si O O Si Si O O Si O O Si O O O O O Si O O O O O O O O O Si O O Si O O O Si Si O O O Si O O O Si O O Si O O Si Si Si O Si O O O O Si O O Si Si Si O Si Si O O O O O O Hf O Hf Hf O O O O Hf Hf O Hf O O O O O O Hf Hf O O Hf Hf O O Hf O O Hf Hf O O O O Hf Hf O O Hf O O Hf O O O O O Hf O O Hf O Hf O Hf O O O O Hf O O O Hf O O O O Hf V O O O O O V O O O O V O V O V Sc O Sc O O O V O O O", "tags": "01110100000101101000111101010101000000001111011110100011100101011101100111221122212122111222121122112212222111121121112212121211122222121122112111111111111111111111111111", "positions_angstrom": [[0.079, 10.281, 7.835], [8.825, 6.722, 12.987], [2.921, 6.529, 11.63], [0.72, 3.518, 9.948], [1.404, 2.57, 7.631], [7.0, 2.993, 9.347], [5.028, 10.358, 7.199], [2.867, 2.865, 5.521], [10.083, 4.404, 7.855], [9.795, 4.608, 6.243], [2.537, 8.238, 8.603], [8.526, 3.234, 9.788], [1.362, 2.436, 6.01], [9.006, 7.323, 11.483], [6.464, 2.179, 16.155], [9.0, 10.304, 5.676], [3.784, 7.921, 11.397], [5.268, 10.115, 8.778], [1.043, 3.939, 8.431], [8.203, 4.44, 5.892], [4.158, 5.421, 12.028], [5.745, 8.0, 13.164], [2.146, 1.275, 12.744], [8.699, 9.339, 9.732], [4.459, 1.349, 6.896], [7.021, 10.381, 14.01], [0.972, 0.906, 5.619], [4.242, 0.874, 11.104], [0.024, 10.211, 6.198], [10.086, 5.842, 13.442], [4.045, 9.175, 6.666], [5.492, 0.306, 10.226], [6.815, 3.069, 7.675], [0.403, 8.743, 5.676], [2.076, 5.134, 8.036], [9.358, 0.05, 8.887], [3.682, 5.298, 8.258], [0.218, 3.483, 5.483], [10.279, 6.094, 5.793], [7.656, 1.917, 5.556], [3.719, 1.09, 12.641], [8.605, 7.936, 14.009], [2.061, 6.578, 12.986], [6.482, 1.561, 9.958], [0.621, 7.326, 6.416], [4.081, 5.431, 9.741], [2.389, 7.39, 20.94], [5.397, 8.058, 11.536], [6.08, 6.759, 10.835], [2.228, 7.192, 6.206], [6.382, 2.853, 17.641], [4.264, 2.882, 6.367], [7.805, 0.562, 6.421], [8.265, 0.832, 7.966], [9.898, 2.65, 10.45], [6.002, 9.497, 11.091], [6.179, 4.118, 10.256], [6.435, 10.212, 6.417], [4.238, 3.925, 7.624], [9.575, 8.766, 10.991], [4.31, 6.599, 7.504], [1.806, 6.478, 10.393], [3.308, 7.849, 7.215], [1.12, 5.68, 13.966], [1.235, 7.618, 9.32], [9.974, 1.108, 9.944], [7.058, 3.302, 6.104], [5.274, 5.33, 10.802], [0.55, 8.651, 10.348], [5.545, 3.432, 5.488], [0.199, 7.421, 8.001], [9.936, 2.74, 12.036], [8.629, 0.848, 17.266], [1.323, 6.337, 15.453], [4.928, 3.841, 23.03], [1.046, 3.843, 24.504], [7.173, 1.778, 20.657], [6.558, 5.787, 20.462], [6.343, 5.596, 22.547], [3.813, 5.59, 22.742], [3.487, 0.339, 24.552], [5.399, 0.362, 20.823], [7.591, 2.09, 24.13], [1.208, 5.745, 20.385], [9.065, 5.591, 22.742], [7.592, 9.089, 24.13], [4.241, 0.602, 17.781], [2.14, 3.846, 20.49], [7.625, 8.766, 17.952], [8.737, 7.339, 24.554], [6.296, 3.844, 24.502], [6.34, 2.093, 22.544], [5.968, 7.721, 17.259], [2.342, 9.088, 24.131], [8.043, 4.117, 15.071], [10.365, 7.277, 20.922], [2.342, 5.589, 24.132], [4.929, 7.341, 23.031], [4.556, 2.198, 13.471], [2.635, 2.089, 15.772], [2.342, 2.09, 24.13], [1.046, 0.343, 24.503], [10.473, 3.125, 16.262], [10.179, 3.84, 23.03], [10.178, 7.342, 23.03], [1.045, 7.345, 24.506], [1.091, 2.094, 22.546], [5.114, 4.039, 20.797], [10.889, 0.31, 20.914], [2.19, 6.328, 17.194], [6.759, 9.018, 20.456], [3.814, 9.09, 22.742], [9.661, 9.309, 15.98], [8.959, 9.861, 14.072], [8.737, 0.339, 24.552], [10.268, 4.953, 18.788], [0.92, 8.879, 20.313], [2.823, 9.534, 19.567], [3.487, 7.337, 24.554], [3.814, 2.092, 22.741], [7.733, 7.323, 20.549], [9.064, 9.091, 22.742], [8.652, 2.365, 15.905], [3.488, 3.84, 24.555], [1.353, 1.987, 18.3], [10.178, 0.341, 23.029], [8.004, 0.061, 20.594], [3.814, 3.717, 19.386], [7.878, 3.595, 17.78], [4.927, 0.341, 23.029], [6.295, 0.345, 24.503], [1.093, 5.595, 22.547], [9.064, 2.092, 22.74], [6.295, 7.344, 24.505], [3.766, 7.591, 19.492], [1.092, 9.094, 22.546], [7.721, 4.021, 20.376], [5.84, 6.296, 18.688], [7.592, 5.589, 24.131], [6.342, 9.094, 22.547], [5.154, 7.328, 20.966], [3.143, 5.643, 19.204], [8.738, 3.839, 24.554], [0.951, 2.156, 20.348], [9.101, 3.829, 19.272], [9.558, 1.319, 14.495], [5.374, 4.582, 14.718], [9.43, 2.179, 19.449], [9.622, 9.778, 12.249], [1.338, 7.286, 18.668], [6.888, 5.289, 14.702], [5.297, 9.002, 18.991], [3.26, 1.702, 19.939], [7.457, 5.803, 13.113], [10.241, 9.477, 18.682], [5.59, 9.435, 14.125], [4.194, 10.21, 13.511], [9.064, 9.698, 17.507], [1.483, 4.12, 13.966], [4.1, 0.27, 19.327], [0.691, 2.386, 13.436], [10.272, 3.87, 20.942], [4.582, 2.804, 15.265], [5.418, 9.022, 15.732], [2.359, 4.284, 17.29], [3.855, 7.397, 17.314], [1.562, 2.827, 16.843], [6.846, 6.508, 15.919], [6.285, 1.905, 18.94], [4.962, 3.631, 17.615]]}, "run_times": ["melt and quench of 2 cells with the learned potential PET-MAD, 64 runs (170 atoms): 3,135 to 6,532 s each on 4 vCPUs (AMD EPYC).", "r²SCAN relaxation, 127 runs (170 atoms): 95 to 1,466 s each on 16 vCPUs (AMD EPYC, Intel Xeon).", "HSE06 single point, 4 runs (170 atoms): 606 to 835 s each on 16 vCPUs (AMD EPYC)."]}